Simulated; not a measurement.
{"formula": "ZrFeRu2C", "space_group": "P4/mmm", "property": "orbital make-up of the electronic states", "method": {"name": "r²SCAN, with Löwdin's projections of the states", "program": "our DFT code", "known_error": "In our tests on 61 crystals, our DFT code and VASP agreed within 0.05 eV on a centre and 1 point on a share nine times in ten, but another choice of orbitals often changes a share by 10 to 60% of itself, and typically moves a centre by 0.1 eV, or by 0.3 for an early metal's d and 0.7 for a metal's p."}, "notes": ["Our DFT code projects the states on free atoms' orbitals, made orthogonal by Löwdin's method, and our own script averages over energy, so counts and shares are approximate.", "A shell's centre is the mean energy of the middle 80% of its filled states, over all its element's atoms, and its marks are the means around their 10% and 90% points. Its count includes its share of the bonds, so a formally empty shell has one too.", "Energies are from the Fermi level, and states are counted down to −12 eV, or −17 for Zr 4d and C 2p. A shell may have gaps between its marks, so its centre is a mean and needn't be a level. Weight in a distant band can pull a mark far out, and the centre too.", "Densities of states are of both spins, and are converged to about 5%, except beside narrow peaks and in dips. Those at the Fermi level are averaged over about 0.1 eV, so beside a steep edge they take in its tail.", "The rest of the states lies in shells that aren't named, such as most elements' outer s, or in no orbital, as between the atoms. Most metals' empty p shells aren't projected on, so their neighbours' counts and shares take in part of that weight.", "The remaining notes are on the crystal's structure and ground state.", "r²SCAN puts the magnetic metals Cr, Fe and Co too low in energy beside many of their compounds, so one that has been made can seem unstable, most of all where that element is among its competing phases.", "r²SCAN can give a metal moments that are too large, or that the real one lacks, and can choose the wrong order."], "structure": {"cell": {"a": 4.087, "c": 3.898}, "sites": [["Zr", "1a", 0, 0, 0], ["Fe", "1c", 0.5, 0.5, 0], ["Ru", "2e", 0, 0.5, 0.5], ["C", "1d", 0.5, 0.5, 0.5]], "relaxed_in": "r²SCAN", "starting_structure": "a calculated one from the Alexandria database"}, "values": {"filled_shells": {"Zr 4d": {"electrons_per_atom": 2.8, "centre_eV": -2.9, "lower_mark_eV": -5.0, "upper_mark_eV": -1.1}, "Fe 3d": {"electrons_per_atom": 6.7, "centre_eV": -2.34, "lower_mark_eV": -4.7, "upper_mark_eV": -0.6}, "Ru 4d": {"electrons_per_atom": 7.1, "centre_eV": -2.87, "lower_mark_eV": -5.7, "upper_mark_eV": -0.9}, "C 2p": {"electrons_per_atom": 3.3, "centre_eV": -5.7, "lower_mark_eV": -7.4, "upper_mark_eV": -2.7}}, "states_at_the_fermi_level_per_eV_per_atom": 0.24, "mean_states_per_eV_per_atom_in_ranges_from_the_fermi_level": {"−1.5 to 0 eV": 0.86, "−0.3 to 0 eV": 0.35, "0 to 0.3 eV": 0.24, "0 to 1.5 eV": 0.55}, "shares_at_the_fermi_level_percent": {"Ru 4d": 49, "Fe 3d": 27, "Zr 4d": 9, "C 2p": 4, "the rest": 12}, "states_at_the_fermi_level_per_eV_per_atom_of_its_element": {"Zr 4d": 0.1, "Fe 3d": 0.32, "Ru 4d": 0.3, "C 2p": 0.053}}, "ground_state": {"method": "r²SCAN", "program": "our DFT code", "energy_above_hull_meV_per_atom": 127, "magnetic_order": "antiferromagnetic"}, "notes_on_the_results": {"notes": ["Within 1.5 eV of the Fermi level the density of states, per eV and atom and averaged over about 0.1 eV, is highest (1.45) at +1.40 eV. Within 1.5 eV of the Fermi level it is lowest (0.22) at +0.45 eV."]}, "run_times": {"this_property": ["Our DFT code, r²SCAN single point with density of states (10 atoms, 324 k-points, 2,448-point k-mesh for the density of states, spin-polarised): 50 s on 16 vCPUs (Intel Xeon)."]}}